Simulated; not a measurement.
{"material": "amorphous Ta₀.₉Be₀.₁O₁.₄₃N₀.₆₁ on 4H-SiC", "family": "amorphous insulators on GaN and silicon carbide", "design": {"channel": "4H-SiC", "host": "Ta", "guest": "Be", "share": 0.1, "nitrogen": 0.3}, "what": "one cell of amorphous Ta₀.₉Be₀.₁O₁.₄₃N₀.₆₁", "formula": "Be3Ta30N20O48", "method": "Quenched from the melt with the learned potential PET-MAD, which also gave the vibrations, and relaxed with its cell in r²SCAN (our DFT code). The gap with vibrations is from one snapshot, so its difference from the gap at rest is noisy. A gap is at Γ. It passes over one filled level for every 20 anions, and up to as many empty ones that are spread over fewer than ten atoms. The optical permittivity is from r²SCAN in VASP.", "check_against_measurements": {"summary": "Barriers for holes were compared with 18 photoemission values from three groups, mostly of simple oxides on GaN. A change of insulator within one group's values was 0.63 eV off, against 1.03 eV for predicting no change, but among the metal oxides alone it was hardly better than predicting no change. Barriers for electrons failed the same check (1.6 eV off, no better than no change), and oxynitrides, the interface's own dipole and the other properties are unchecked.", "properties": {"barrier for holes": {"bar": "missed, with an error in a change of 0.63 eV, where 0.5 was allowed and predicting no change gives 1.03", "least_change_taken_as_resolved": "0.65 eV"}}, "failed": {"barrier for electrons": "an error in a change of 1.63 eV, against a bar of 0.50 and 1.60 for predicting no change"}}, "known_limit": "Against 12 measured cases on GaN and SiC, ten of this method's conduction edges were within about 0.8 eV, as often high as low. MgO's was about 3 eV too low, and that of an oxide of Al and Ti 1.5 eV too high. So a change in the barrier for electrons between insulators was no better than predicting none.", "caveats": ["By our own rule, a cell is partly crystallised if its cations' strongest Bragg peak is over half a perfect crystal's. Glassy ones have 0.15 to 0.4 of it, and some lie between.", "The hybrid's gaps of these glasses can miss those of real films by about 2 eV either way. Silica's is 9.9 eV against a measured 8.9 (Afanas'ev and Stesmans, 2000), and MgO's barriers on GaN are 2.3 eV for holes and 0.1 for electrons, against a measured 1.2 and 2.8 (Supardan and colleagues, 2019)."], "quench_ps": 14.4, "partly_crystallised": false, "density_g_cm3": 7.408, "optical_permittivity_zz": 4.763, "gap_ev": {"r2scan": 2.915, "hse06": 3.686, "dielectric_dependent_pbe0": 4.131, "dielectric_dependent_pbe0_with_vibrations": 3.861}, "cations": {"Be": {"anions_around": 3.667, "median_bond_angstrom": 1.615}, "Ta": {"anions_around": 5.4, "median_bond_angstrom": 1.968}}, "largest_force_left_ev_angstrom": 0.048, "structure_from_learned_potential": {"lattice_angstrom": [[11.338, 0.0, 0.0], [0.0, 11.338, 0.0], [0.0, 0.0, 11.338]], "sites_fractional": [["O", 0.544, 0.2252, 0.5373], ["Ta", 0.682, 0.4844, 0.329], ["Ta", 0.447, 0.0459, 0.166], ["Ta", 0.8937, 0.0789, 0.6013], ["O", 0.2797, 0.6252, 0.6842], ["O", 0.1353, 0.5046, 0.8476], ["O", 0.8368, 0.2387, 0.6277], ["Ta", 0.5836, 0.0774, 0.4808], ["Ta", 0.4241, 0.2664, 0.6639], ["Ta", 0.3862, 0.5337, 0.0198], ["O", 0.9876, 0.4227, 0.0154], ["N", 0.7903, 0.6032, 0.3989], ["Ta", 0.1995, 0.6558, 0.3661], ["Ta", 0.4655, 0.6184, 0.671], ["O", 0.389, 0.5322, 0.8556], ["O", 0.432, 0.9588, 0.8631], ["O", 0.9445, 0.5832, 0.6876], ["O", 0.6762, 0.8159, 0.6668], ["Ta", 0.7175, 0.7389, 0.515], ["N", 0.9039, 0.0051, 0.7487], ["Ta", 0.3247, 0.3386, 0.2112], ["Be", 0.996, 0.6891, 0.6021], ["O", 0.3173, 0.1554, 0.6156], ["O", 0.5169, 0.8705, 0.1097], ["N", 0.1791, 0.9797, 0.746], ["O", 0.7015, 0.4078, 0.1793], ["O", 0.7262, 0.3404, 0.3975], ["O", 0.1399, 0.4037, 0.6349], ["O", 0.2005, 0.7944, 0.2708], ["Ta", 0.8185, 0.2657, 0.2705], ["N", 0.5745, 0.0838, 0.0555], ["O", 0.9106, 0.8981, 0.3478], ["Ta", 0.9504, 0.539, 0.3868], ["O", 0.9477, 0.362, 0.8002], ["O", 0.9399, 0.195, 0.3632], ["N", 0.1435, 0.3032, 0.2215], ["N", 0.0522, 0.171, 0.6202], ["Ta", 0.6493, 0.9113, 0.0172], ["O", 0.3212, 0.3195, 0.7879], ["O", 0.0872, 0.7578, 0.6796], ["N", 0.4298, 0.7823, 0.6981], ["O", 0.7892, 0.1991, 0.8967], ["Ta", 0.9686, 0.5348, 0.8377], ["O", 0.885, 0.774, 0.5483], ["O", 0.0479, 0.1714, 0.9196], ["N", 0.0825, 0.0319, 0.1987], ["Ta", 0.2521, 0.4661, 0.737], ["O", 0.997, 0.7839, 0.1577], ["O", 0.7549, 0.9299, 0.1494], ["Be", 0.9546, 0.8659, 0.4721], ["O", 0.3726, 0.6886, 0.0612], ["N", 0.0435, 0.9171, 0.9738], ["Ta", 0.9851, 0.3217, 0.631], ["N", 0.2618, 0.5034, 0.3134], ["O", 0.5562, 0.7849, 0.9088], ["N", 0.0615, 0.6445, 0.4672], ["O", 0.8854, 0.2345, 0.1136], ["N", 0.2407, 0.464, 0.0765], ["N", 0.7494, 0.0494, 0.4889], ["Ta", 0.5475, 0.8963, 0.7432], ["N", 0.7662, 0.7763, 0.977], ["N", 0.3607, 0.1844, 0.1586], ["O", 0.8043, 0.5412, 0.897], ["O", 0.0171, 0.9746, 0.5252], ["O", 0.3339, 0.6492, 0.4682], ["Ta", 0.3927, 0.4867, 0.4268], ["Ta", 0.622, 0.1767, 0.9176], ["Ta", 0.7654, 0.9562, 0.3187], ["Ta", 0.09, 0.4473, 0.152], ["N", 0.2065, 0.1109, 0.4111], ["Ta", 0.2349, 0.8137, 0.7045], ["O", 0.5214, 0.9962, 0.6102], ["N", 0.3051, 0.945, 0.0915], ["Ta", 0.0958, 0.1585, 0.3031], ["O", 0.2537, 0.8935, 0.5514], ["Ta", 0.0463, 0.0193, 0.836], ["O", 0.2583, 0.7893, 0.8783], ["N", 0.5287, 0.5301, 0.3427], ["Ta", 0.9348, 0.7932, 0.0108], ["O", 0.5122, 0.0449, 0.3278], ["O", 0.9563, 0.411, 0.4909], ["Ta", 0.6709, 0.6387, 0.9164], ["N", 0.406, 0.4417, 0.6075], ["O", 0.0599, 0.5848, 0.2481], ["O", 0.7328, 0.1274, 0.2682], ["O", 0.4593, 0.4146, 0.1262], ["O", 0.0033, 0.6672, 0.936], ["O", 0.9249, 0.4181, 0.2604], ["Ta", 0.1421, 0.8961, 0.1426], ["O", 0.6605, 0.9913, 0.8626], ["O", 0.5301, 0.2011, 0.7795], ["O", 0.3898, 0.3239, 0.3646], ["Ta", 0.9256, 0.2697, 0.9576], ["Ta", 0.1855, 0.0485, 0.5651], ["Be", 0.598, 0.4141, 0.082], ["N", 0.6687, 0.8426, 0.3985], ["O", 0.5823, 0.555, 0.0265], ["O", 0.5791, 0.6385, 0.5494], ["O", 0.5973, 0.5957, 0.7739], ["O", 0.607, 0.3228, 0.9805], ["Ta", 0.3798, 0.8438, 0.9747]]}, "structure_after_r2scan": {"lattice_angstrom": [[11.261, 0.029, -0.132], [0.029, 11.652, 0.298], [-0.132, 0.298, 11.119]], "sites_fractional": [["O", 0.5358, 0.2236, 0.5301], ["Ta", 0.6748, 0.4852, 0.3305], ["Ta", 0.4468, 0.0362, 0.1524], ["Ta", 0.8873, 0.0803, 0.6044], ["O", 0.2827, 0.6155, 0.6726], ["O", 0.14, 0.5021, 0.8443], ["O", 0.834, 0.2337, 0.6353], ["Ta", 0.5768, 0.0835, 0.4728], ["Ta", 0.4258, 0.2661, 0.665], ["Ta", 0.3916, 0.5313, 0.0188], ["O", 0.9954, 0.4264, 0.023], ["N", 0.784, 0.6004, 0.3992], ["Ta", 0.1851, 0.6512, 0.3606], ["Ta", 0.4629, 0.6236, 0.6607], ["O", 0.3921, 0.5283, 0.8521], ["O", 0.4222, 0.9442, 0.8476], ["O", 0.945, 0.5954, 0.6982], ["O", 0.674, 0.8142, 0.6598], ["Ta", 0.7186, 0.7393, 0.5086], ["N", 0.8966, 0.9992, 0.753], ["Ta", 0.327, 0.3167, 0.1872], ["Be", 0.9965, 0.6897, 0.5997], ["O", 0.3171, 0.1533, 0.6322], ["O", 0.5203, 0.8701, 0.1052], ["N", 0.1707, 0.9687, 0.7535], ["O", 0.7073, 0.41, 0.1837], ["O", 0.7235, 0.3454, 0.4062], ["O", 0.1396, 0.3882, 0.6435], ["O", 0.1959, 0.7924, 0.2697], ["Ta", 0.8155, 0.2723, 0.281], ["N", 0.5745, 0.0783, 0.0433], ["O", 0.9096, 0.9203, 0.3467], ["Ta", 0.9446, 0.5358, 0.3928], ["O", 0.9433, 0.3685, 0.8094], ["O", 0.9332, 0.1934, 0.3825], ["N", 0.1478, 0.2965, 0.2106], ["N", 0.05, 0.162, 0.6566], ["Ta", 0.6528, 0.9077, 0.0098], ["O", 0.3342, 0.3196, 0.7946], ["O", 0.0946, 0.7604, 0.6635], ["N", 0.4284, 0.7784, 0.6882], ["O", 0.8078, 0.1914, 0.9125], ["Ta", 0.9754, 0.5411, 0.8513], ["O", 0.8873, 0.7765, 0.5404], ["O", 0.0593, 0.1774, 0.9312], ["N", 0.0952, 0.035, 0.2102], ["Ta", 0.2565, 0.4606, 0.7355], ["O", 0.9923, 0.7947, 0.1586], ["O", 0.7591, 0.9422, 0.141], ["Be", 0.9512, 0.8814, 0.4759], ["O", 0.3832, 0.6816, 0.0633], ["N", 0.0438, 0.9288, 0.9751], ["Ta", 0.9813, 0.317, 0.6502], ["N", 0.2301, 0.4954, 0.3105], ["O", 0.5576, 0.7831, 0.9068], ["N", 0.057, 0.6348, 0.4717], ["O", 0.9001, 0.2364, 0.1345], ["N", 0.2469, 0.4613, 0.073], ["N", 0.7414, 0.0479, 0.4903], ["Ta", 0.5494, 0.8936, 0.7362], ["N", 0.7688, 0.7778, 0.9783], ["N", 0.3602, 0.1723, 0.1345], ["O", 0.8077, 0.549, 0.9045], ["O", 0.014, 0.9855, 0.5305], ["O", 0.3306, 0.6338, 0.4517], ["Ta", 0.3777, 0.4723, 0.4159], ["Ta", 0.6375, 0.1821, 0.9194], ["Ta", 0.7604, 0.967, 0.3121], ["Ta", 0.1039, 0.4538, 0.1709], ["N", 0.1936, 0.1386, 0.4243], ["Ta", 0.2368, 0.8183, 0.7038], ["O", 0.5151, 0.9958, 0.6023], ["N", 0.3051, 0.9373, 0.0842], ["Ta", 0.0839, 0.1647, 0.3035], ["O", 0.2593, 0.9144, 0.5554], ["Ta", 0.0435, 0.0358, 0.8307], ["O", 0.2568, 0.7755, 0.8787], ["N", 0.5162, 0.5187, 0.3362], ["Ta", 0.9408, 0.7992, 0.0047], ["O", 0.5126, 0.0388, 0.3174], ["O", 0.9442, 0.4141, 0.5128], ["Ta", 0.6733, 0.6412, 0.9159], ["N", 0.4005, 0.4312, 0.596], ["O", 0.0403, 0.5923, 0.2458], ["O", 0.7252, 0.1402, 0.2697], ["O", 0.4653, 0.4014, 0.1153], ["O", 0.0131, 0.6725, 0.9403], ["O", 0.9379, 0.4104, 0.2762], ["Ta", 0.1401, 0.9051, 0.1425], ["O", 0.6558, 0.9867, 0.8504], ["O", 0.5489, 0.2097, 0.7747], ["O", 0.3807, 0.3184, 0.3478], ["Ta", 0.9407, 0.2728, 0.9734], ["Ta", 0.1832, 0.0587, 0.5773], ["Be", 0.6055, 0.4119, 0.0789], ["N", 0.6725, 0.8431, 0.3864], ["O", 0.5887, 0.5515, 0.0277], ["O", 0.5773, 0.6431, 0.5388], ["O", 0.5959, 0.6009, 0.7726], ["O", 0.6246, 0.3201, 0.9836], ["Ta", 0.3792, 0.8348, 0.9733]]}, "run_times": ["r²SCAN and HSE06 on the channel's crystal in our DFT code (8 atoms): 8 s on 16 vCPUs (Intel Xeon).", "melt, quench and vibrations of the glass with PET-MAD, 6 runs (101 atoms): 1,481 to 1,685 s each on 4 vCPUs (AMD EPYC).", "r²SCAN relaxation of the glass in our DFT code, 6 runs (101 atoms): 166 to 903 s each on 16 vCPUs (Intel Xeon).", "levels of the glass in our DFT code, once with HSE06 and twice with dielectric-dependent PBE0, 6 runs (101 atoms): 319 to 426 s each on 16 vCPUs (Intel Xeon).", "melt and quench of the insulator on the channel with PET-MAD, 10 runs (276 atoms): 1,083 to 1,763 s each on 16 vCPUs (AMD EPYC).", "r²SCAN relaxation of the stack in our DFT code, 10 runs (372 atoms): 235 to 681 s each on 16 vCPUs (Intel Xeon)."]}